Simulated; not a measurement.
{"formula": "YPd9Au2", "space_group": "P4/mmm", "property": "orbital make-up of the electronic states", "method": {"name": "r²SCAN, with Löwdin's projections of the states", "program": "our DFT code", "known_error": "In our tests on 61 crystals, our DFT code and VASP agreed within 0.05 eV on a centre and 1 point on a share nine times in ten, but another choice of orbitals often changes a share by 10 to 60% of itself, and typically moves a centre by 0.1 eV, or by 0.3 for an early metal's d and 0.7 for a metal's p."}, "notes": ["Our DFT code projects the states on free atoms' orbitals, made orthogonal by Löwdin's method, and our own script averages over energy, so counts and shares are approximate.", "A shell's centre is the mean energy of the middle 80% of its filled states, over all its element's atoms, and its marks are the means around their 10% and 90% points. Its count includes its share of the bonds, so a formally empty shell has one too.", "Energies are from the Fermi level, and states are counted down to −12 eV, or −17 for Y 4d. A shell may have gaps between its marks, so its centre is a mean and needn't be a level. Weight in a distant band can pull a mark far out, and the centre too.", "Densities of states are of both spins, and are converged to about 5%, except beside narrow peaks and in dips. Those at the Fermi level are averaged over about 0.1 eV, so beside a steep edge they take in its tail.", "The rest of the states lies in shells that aren't named, such as most elements' outer s, or in no orbital, as between the atoms. Most metals' empty p shells aren't projected on, so their neighbours' counts and shares take in part of that weight.", "The d shell of Y is wide enough to take in part of the neighbours' states, so its weight in the filled states and at the Fermi level can be too high.", "These states are calculated without spin–orbit coupling, which would split Au 5d."], "values": {"filled_shells": {"Y 4d": {"electrons_per_atom": 1.9, "centre_eV": -2.79, "lower_mark_eV": -4.5, "upper_mark_eV": -0.8}, "Pd 4d": {"electrons_per_atom": 9.3, "centre_eV": -2.34, "lower_mark_eV": -4.4, "upper_mark_eV": -0.6}, "Au 5d": {"electrons_per_atom": 9.7, "centre_eV": -4.0, "lower_mark_eV": -5.2, "upper_mark_eV": -1.2}}, "states_at_the_fermi_level_per_eV_per_atom": 0.92, "mean_states_per_eV_per_atom_in_ranges_from_the_fermi_level": {"−1.5 to 0 eV": 1.67, "−0.3 to 0 eV": 1.17, "0 to 0.3 eV": 0.55, "0 to 1.5 eV": 0.33}, "shares_at_the_fermi_level_percent": {"Pd 4d": 85, "Au 5d": 3, "Y 4d": 2, "the rest": 10}, "states_at_the_fermi_level_per_eV_per_atom_of_its_element": {"Y 4d": 0.22, "Pd 4d": 1.05, "Au 5d": 0.16}}, "structure": {"cell": {"a": 4.01, "c": 12.007}, "sites": [["Y", "1a", 0, 0, 0], ["Pd", "1c", 0.5, 0.5, 0], ["Pd", "2e", 0, 0.5, 0.5], ["Pd", "2h", 0.5, 0.5, 0.3359], ["Pd", "4i", 0, 0.5, 0.1732], ["Au", "2g", 0, 0, 0.3386]], "relaxed_in": "r²SCAN", "starting_structure": "a calculated one from the Alexandria database"}, "ground_state": {"method": "r²SCAN", "program": "our DFT code", "energy_above_hull_meV_per_atom": 18, "magnetic_order": "none"}, "notes_on_the_results": {"notes": ["Within 1.5 eV of the Fermi level the density of states, per eV and atom and averaged over about 0.1 eV, is highest (2.01) at −1.45 eV. Within 1.5 eV of the Fermi level it is lowest (0.20) at the upper end of that range."]}, "run_times": {"this_property": ["Our DFT code, r²SCAN single point with density of states (12 atoms, 243 k-points, 1,536-point k-mesh for the density of states): 18 s on 16 vCPUs (AMD EPYC)."]}}